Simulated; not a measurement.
{"series": "Core levels after adsorption of the methylsilanes on bare amorphous InGaZnO₄", "what_changes": "the number of methyl groups", "about": "These values are gathered from the members' own records, and the series may have further members that aren't given here. A pair of members is compared in the methods that have both. The methods disagree on it if two put it in opposite orders, each by more than any stated margin, and it's otherwise too close to tell if one is within that margin. Signs are counted likewise. A percentage is null where the mean size is within the margin. Agreement between methods doesn't show that they're right.", "quantities": [{"quantity": "Si 2p3/2 binding energy from the clean face's vacuum level, in eV", "methods_and_checks": ["Plane-wave PAW DFT in VASP 6.6.1, as the difference of total energies with and without a core hole, corrected on a surface for the hole's periodic images. Each functional takes the same structure, which r²SCAN+rVV10 in our DFT code relaxed, mostly from a learned potential's proposal. Each element's binding energies are tied to one measured line, so the functionals' agreement on their size shows little, and it's their changes between members that test them. The runs have a frozen core, and on our test molecules r²SCAN's 2p shifts of Al, Si, P and S were on average 6 to 7% larger than all-electron PySCF's, by up to 0.6 eV, and some metals' were off by as large a share or more. A small shift whose initial- and final-state parts nearly cancel can be off by a larger one. A member with unlike atoms of an element gives the sort that its note names. Unless the quantity names an element, that atom can be of another element from one member to the next, as the one that binds comes first. Outside metals each face has its own zero, its vacuum level, so a change of binding energy between faces includes that of their potentials, and spectra wouldn't show it as it stands. Members can differ in their site and coverage, and their own records have the known errors."], "members": [{"member": "SiHMe3", "note": "2p3/2 of Si in SiHMe3, bonded to H and 3 C; its sort is unchecked against measurements", "r²SCAN": 106.62, "HSE06": 106.73, "PBEsol": 106.52}, {"member": "SiMe4", "note": "2p3/2 of Si in SiMe4 (which has no bond to the surface), bonded to 4 C; its sort is unchecked against measurements", "r²SCAN": 106.19, "HSE06": 106.24, "PBEsol": 106.11}], "agreement": {"margin": 0.1, "all methods": {"on_each_member's_sign": {"agree": 2, "disagree": 0}, "on_each_pair's_order": {"agree": 1, "disagree": 0}}, "HSE06 against r²SCAN": {"on_each_member's_sign": {"agree": 2, "disagree": 0}, "on_each_pair's_order": {"agree": 1, "disagree": 0}, "mean_difference": 0.08, "mean_absolute_difference_as_percent_of_the_mean_size": 0.1, "mean_absolute_difference_in_changes_between_members_as_percent_of_their_mean_size": 14.0}, "PBEsol against r²SCAN": {"on_each_member's_sign": {"agree": 2, "disagree": 0}, "on_each_pair's_order": {"agree": 1, "disagree": 0}, "mean_difference": -0.09, "mean_absolute_difference_as_percent_of_the_mean_size": 0.1, "mean_absolute_difference_in_changes_between_members_as_percent_of_their_mean_size": 4.7}}}, {"quantity": "shift of the named atom's line from the free molecule's, in eV", "methods_and_checks": ["Plane-wave PAW DFT in VASP 6.6.1, as the difference of total energies with and without a core hole, corrected on a surface for the hole's periodic images. Each functional takes the same structure, which r²SCAN+rVV10 in our DFT code relaxed, mostly from a learned potential's proposal. Each element's binding energies are tied to one measured line, so the functionals' agreement on their size shows little, and it's their changes between members that test them. The runs have a frozen core, and on our test molecules r²SCAN's 2p shifts of Al, Si, P and S were on average 6 to 7% larger than all-electron PySCF's, by up to 0.6 eV, and some metals' were off by as large a share or more. A small shift whose initial- and final-state parts nearly cancel can be off by a larger one. A member with unlike atoms of an element gives the sort that its note names. Unless the quantity names an element, that atom can be of another element from one member to the next, as the one that binds comes first. Outside metals each face has its own zero, its vacuum level, so a change of binding energy between faces includes that of their potentials, and spectra wouldn't show it as it stands. Members can differ in their site and coverage, and their own records have the known errors."], "members": [{"member": "SiHMe3", "note": "2p3/2 of Si in SiHMe3, bonded to H and 3 C; counted from free SiHMe3's Si bonded to H and 3 C; its sort is unchecked against measurements", "r²SCAN": 0.66, "HSE06": 0.75, "PBEsol": 0.53}, {"member": "SiMe4", "note": "2p3/2 of Si in SiMe4 (which has no bond to the surface), bonded to 4 C; counted from free SiMe4's Si bonded to 4 C; its sort is unchecked against measurements", "r²SCAN": 0.49, "HSE06": 0.52, "PBEsol": 0.38}], "agreement": {"margin": 0.1, "all methods": {"on_each_member's_sign": {"agree": 2, "disagree": 0}, "on_each_pair's_order": {"agree": 1, "disagree": 0}}, "HSE06 against r²SCAN": {"on_each_member's_sign": {"agree": 2, "disagree": 0}, "on_each_pair's_order": {"agree": 1, "disagree": 0}, "mean_difference": 0.06, "mean_absolute_difference_as_percent_of_the_mean_size": 10.4, "mean_absolute_difference_in_changes_between_members_as_percent_of_their_mean_size": 35.3}, "PBEsol against r²SCAN": {"on_each_member's_sign": {"agree": 2, "disagree": 0}, "on_each_pair's_order": {"agree": 1, "disagree": 0}, "mean_difference": -0.12, "mean_absolute_difference_as_percent_of_the_mean_size": 20.9, "mean_absolute_difference_in_changes_between_members_as_percent_of_their_mean_size": 11.8}}}, {"quantity": "C 1s binding energy from the clean face's vacuum level, in eV", "methods_and_checks": ["Plane-wave PAW DFT in VASP 6.6.1, as the difference of total energies with and without a core hole, corrected on a surface for the hole's periodic images. Each functional takes the same structure, which r²SCAN+rVV10 in our DFT code relaxed, mostly from a learned potential's proposal. Each element's binding energies are tied to one measured line, so the functionals' agreement on their size shows little, and it's their changes between members that test them. The runs have a frozen core, and on our test molecules r²SCAN's 2p shifts of Al, Si, P and S were on average 6 to 7% larger than all-electron PySCF's, by up to 0.6 eV, and some metals' were off by as large a share or more. A small shift whose initial- and final-state parts nearly cancel can be off by a larger one. A member with unlike atoms of an element gives the sort that its note names. Unless the quantity names an element, that atom can be of another element from one member to the next, as the one that binds comes first. Outside metals each face has its own zero, its vacuum level, so a change of binding energy between faces includes that of their potentials, and spectra wouldn't show it as it stands. Members can differ in their site and coverage, and their own records have the known errors."], "members": [{"member": "SiHMe3", "note": "1s of C in SiHMe3, bonded to 3 H and Si; its sort is unchecked against measurements", "r²SCAN": 290.07, "HSE06": 290.15, "PBEsol": 290.03}, {"member": "SiMe4", "note": "1s of C in SiMe4 (which has no bond to the surface), bonded to 3 H and Si; the mean of 3 at 290.16 and 1 at 290.27 in r²SCAN; its sort is unchecked against measurements", "r²SCAN": 290.19, "HSE06": 290.24, "PBEsol": 290.14}], "agreement": {"margin": 0.1, "all methods": {"on_each_member's_sign": {"agree": 2, "disagree": 0}, "on_each_pair's_order": {"agree": 0, "disagree": 0, "too_close_to_tell": 1}}, "HSE06 against r²SCAN": {"on_each_member's_sign": {"agree": 2, "disagree": 0}, "on_each_pair's_order": {"agree": 0, "disagree": 0, "too_close_to_tell": 1}, "mean_difference": 0.065, "mean_absolute_difference_as_percent_of_the_mean_size": 0.0, "mean_absolute_difference_in_changes_between_members_as_percent_of_their_mean_size": 25.0}, "PBEsol against r²SCAN": {"on_each_member's_sign": {"agree": 2, "disagree": 0}, "on_each_pair's_order": {"agree": 1, "disagree": 0}, "mean_difference": -0.045, "mean_absolute_difference_as_percent_of_the_mean_size": 0.0, "mean_absolute_difference_in_changes_between_members_as_percent_of_their_mean_size": 8.3}}}]}